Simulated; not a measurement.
{"formula": "C7H6Cl3NO3", "space_group": "P2_12_12_1", "property": "Bader charges", "method": {"name": "r²SCAN+rVV10, with Bader's analysis of the density", "program": "our DFT code", "known_error": "In our tests on over 100 crystals, our DFT code's and VASP's mean charges of an element differed by 0.01 e in the median, and by about 0.3 e at most, in perchlorates, where our DFT code's match a calculation with all the electrons."}, "notes": ["Sites are numbered by element in the order of the structure's list, and are given only where an element's atoms differ by 0.05 e or more.", "A Bader charge is not an oxidation state: in a salt it's usually smaller, and in an alloy it also counts how the atoms share the space.", "Our own script averages the atoms' charges, and gives any maximum of the density on a bond between two like atoms of a non-metal or metalloid to those atoms.", "The remaining notes are on the crystal's structure and ground state.", "In a crystal of molecules, the gap in r²SCAN+rVV10 was typically 35 to 45% narrower than by G₀W₀ in our tests."], "structure": {"cell": {"a": 5.963, "b": 10.046, "c": 15.196}, "sites": [["C", "4a", 0.0426, 0.1103, 0.4992], ["C", "4a", 0.1307, 0.5551, 0.0634], ["C", "4a", 0.137, 0.3457, 0.1478], ["C", "4a", 0.1489, 0.3409, 0.2494], ["C", "4a", 0.182, 0.7737, 0.4214], ["C", "4a", 0.1951, 0.9236, 0.4208], ["C", "4a", 0.2122, 0.9965, 0.51], ["H", "4a", 0.0367, 0.6419, 0.9398], ["H", "4a", 0.119, 0.1986, 0.4695], ["H", "4a", 0.1609, 0.9308, 0.5633], ["H", "4a", 0.1175, 0.9698, 0.0217], ["H", "4a", 0.167, 0.0464, 0.8774], ["H", "4a", 0.1914, 0.6597, 0.6225], ["O", "4a", 0.0116, 0.2339, 0.1181], ["O", "4a", 0.1725, 0.4164, 0.5709], ["O", "4a", 0.1846, 0.3055, 0.949], ["N", "4a", 0.0231, 0.4603, 0.1145], ["Cl", "4a", 0.1249, 0.8322, 0.2051], ["Cl", "4a", 0.1926, 0.8019, 0.7803], ["Cl", "4a", 0.2127, 0.514, 0.7866]], "relaxed_in": "r²SCAN+rVV10", "starting_structure": "a measured one from the Crystallography Open Database"}, "values": {"mean_charges_e": {"C": 0.69, "H": 0.08, "O": -1.19, "N": -1.22, "Cl": -0.16}, "charges_of_unlike_sites_e": {"C1": -0.01, "C2": 1.5, "C3": 0.93, "C4": 0.38, "C5": 1.64, "C6": 0.35, "C7": 0.02, "H1": 0.06, "H2": 0.07, "H3": 0.05, "H4": 0.09, "H5": 0.08, "H6": 0.12, "O1": -1.11, "O2": -1.24, "O3": -1.23}, "mean_basin_volumes_Å3": {"C": 6.5, "H": 6.2, "O": 16.4, "N": 10.3, "Cl": 28.3}}, "ground_state": {"method": "r²SCAN+rVV10", "program": "our DFT code", "energy_above_hull_meV_per_atom": 260, "magnetic_order": "none"}, "notes_on_the_results": {"notes": ["The remaining notes are on the crystal's structure and ground state.", "Its volume ends 5% smaller than in the measured structure from which it began. The calculation leaves out thermal and zero-point expansion."]}, "run_times": {"this_property": ["Our DFT code, r²SCAN+rVV10 single point with Bader charges (80 atoms, 48 k-points): 2.1 min on 16 vCPUs (Intel Xeon)."]}}